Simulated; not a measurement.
{"fragment": "HI", "formula": "HI", "covered_by": "I*, 6 in the cell, or 5.6 a nm²", "face": "RuAl(100)", "about": "Part of a network of reactions for the thermal atomic layer deposition of RuAl on itself. The slab was cut from the crystal at rev-vdW-DF2's lattice (a = 2.993 Å), and is 8.8 Å thick, with its lowest 57% of atoms held and Al outermost. In rev-vdW-DF2 it had the lowest surface energy of 8 endings of 5 low-index faces that aren't polar, each in its smallest cell, at chemical potentials midway between those of the film's equilibria with its two neighbouring solids. In rev-vdW-DF2's tests of this slab with Cl, CO and an adatom, a finer k-mesh than the energies' moved an energy of adsorption by up to 0.02 eV (0.9%), a wider cell (where the site was the same) by 0.02 eV (0.9%), and more held layers by 0.02 eV (1.2%), where the percentages are of those energies' mean size.", "method": "Plane-wave PAW DFT in our DFT code. rev-vdW-DF2 made the structures and vibrations, from starts that learned potentials proposed, and r²SCAN+rVV10, optB88-vdW and RPBE are single points on those structures. optB88-vdW is close kin to rev-vdW-DF2, so their agreement shows little. RPBE has no dispersion, so it binds large fragments too weakly, to the slab and to each other. A star marks what is adsorbed. Energies are electronic, with no zero-point energy unless they say so. PET-MAD ran with D3 dispersion. The slab is Al48Ru36, with its lowest 48 atoms held, in a cell of 1.07 nm² by 27.5 Å, with a dipole correction. Its k-mesh is 2×2 shifted for structures and 3×3 for energies, which are extrapolated from a Gaussian smearing of 0.2 eV. Each energy had a search for lower electronic states. rev-vdW-DF2's also tested for a magnet, and the other methods have spin only where it found one. In a bond or a structure the slab's atoms are marked (s) and the layer's (l), and z is from the slab's highest atom under the layer alone. Atoms count as bonded within 1.22 times the sum of their covalent radii plus 0.1 Å, and hollows of different stacking aren't told apart. Wavenumbers are with the slab held still, so by the reduced mass the stretch of a bond to one of its atoms is too low, by up to about half where that atom is much the lighter. The layer is held still too, so the stretch of a heavy atom's bond to one of its light atoms can be several times too low. The layer's copies are spectators, and whatever the equation names is added to them. Every structure has that same count, which stay whole on the slab but are arranged anew, and its energy is taken against the layer alone, as its own search arranged it, which needn't be the lowest way. What is added can squeeze the spectators into the rest of a small cell, which can cost more than on a wide face at this coverage. Only a metal atom that is added, bare or in a complex, may bond to spectators, and not if one of its ligands is their like. Any other bond to one counts as another species, and so as another step. Whether such a layer would form, or last at a process's temperature, isn't tested here.", "the_layer_alone_in_rev-vdW-DF2": {"copies_by_their_bonds": {"I to 2 Al": 6}}, "known_errors": ["Against 9 binding energies of H, O and small molecules on Ru, Rh and Ir, derived from measurements, the mean absolute error was 0.33 eV (29% of the mean size) in rev-vdW-DF2, 0.49 (43%) in r²SCAN+rVV10, 0.33 (29%) in optB88-vdW and 0.29 (25%) in RPBE. In rev-vdW-DF2, all of them were too strong. RPBE's error is mostly that of NH₃ and two alkanes, which it binds too weakly or not at all. In rev-vdW-DF2, 7 differences between them of over 0.2 eV (0.61 on average) were 25% off, and 100% had the right sign. So rev-vdW-DF2 missed our pass mark (0.2 eV and 25%, with differences under 50% off and 85% right in sign). Trends between faces are barely tested. No measured case had a halogen, a precursor or a large ligand, or was on Mo or a compound.", "That check is of clean faces. Among spectators only two values were checked, water's binding among O on Ru and CO's barrier to burning among O on Rh (with 0.44 of a layer, against the measured 0.5), and the mean absolute error was 0.18 eV (20% of the mean size) in rev-vdW-DF2, 0.33 (37%) in r²SCAN+rVV10, 0.18 (21%) in optB88-vdW and 0.27 (30%) in RPBE. These are too few for a pass.", "A lower arrangement may exist. A fragment that is no step's reactant has seldom had such a start.", "Of 161 random states and tops on covered faces, a search twice as long from another seed found one lower by over 0.1 eV for 29 (18%), by 1.12 eV at most, and only a higher one for 25. It found one for 1 of the 2 that had none.", "In 14 random cases with no spin in the narrower cells, VASP's r²SCAN+rVV10 gave the saddles' heights over their two ends within 0.008 eV of this program's on average (1.0% of their mean size), and 0.04 eV at worst."], "search": "The learned potential PET-MAD relaxed 68 starts, and then 32 changes to the lowest. Some were set aside, as it bonded to a spectator (30 starts); it broke up (12 starts). Another learned potential relaxed the lowest again. DFT relaxed 5 of the proposed structures.", "reaction": "HI(g) → HI*", "its_energy_eV": {"covered": {"rev-vdW-DF2": -0.49, "r²SCAN+rVV10": -0.52, "optB88-vdW": -0.55, "RPBE": 0.25, "range": "0.80 eV, 177% of their mean size (0.06 eV without RPBE)", "signs": "differ, but only by RPBE's"}, "clean": {"rev-vdW-DF2": -0.37, "r²SCAN+rVV10": -0.35, "optB88-vdW": -0.4, "RPBE": -0.03}}, "rise_from_the_clean_face_eV": {"rev-vdW-DF2": -0.13, "r²SCAN+rVV10": -0.18, "optB88-vdW": -0.16, "RPBE": 0.27, "range": "0.45 eV, 243% of their mean size (0.05 eV without RPBE)", "signs": "differ, but only by RPBE's"}, "in_rev-vdW-DF2": {"bonded": "I to 1 Al", "bonded_on_the_clean_face": "no bond to the slab", "bonds_to_the_slab_Å": {"I1–Al(s)": [2.94]}, "own_bonds_Å": {"I1–H2": 1.67}, "bader_charge_e": -0.08, "bader_charges_e": {"I1": -0.04, "H2": -0.04}, "work_function_eV": {"the_layer_alone": 4.94, "with_it": 4.89}, "wavenumbers_cm-1": "46 63 63 230 473 1859", "to_the_nearest_spectators_Å": ["H2–I(l) 2.56", "I1–I(l) 3.50", "I1–I(l) 4.03"], "structure_Å": "I1 0.00 0.00 2.89; H2 1.58 -0.54 2.84; Al(s) -0.04 0.50 -0.01; I(l) 3.66 -1.98 2.42; I(l) -3.32 1.01 2.40; I(l) 0.22 4.00 2.38"}, "notes": ["HI* is bound differently on the clean face (no bond to the slab), so the two faces' values are of unlike states."], "doubts": ["Some of these results are doubtful; see the notes after them."], "notes_on_the_results": {"doubts": ["In rev-vdW-DF2 1 of 5 starts of HI* didn't stay as they were. The lowest of those bonded to a spectator, or changed or pushed off one, 0.15 eV below the given state, which may be short-lived."]}, "run_times": ["a search for a fragment's layers with the learned potential PET-MAD (96 atoms): 1,724 s on 16 vCPUs (AMD EPYC).", "anneals by molecular dynamics, and relaxations with a learned potential, and not DFT (90 atoms): 68 s on one shared H100.", "relaxations with a learned potential, and not DFT, 2 runs (90 to 92 atoms): 1 to 2 s each on one shared H100.", "rev-vdW-DF2 relaxation of a slab in our DFT code, 9 runs (90 to 92 atoms): 54 to 218 s each on 16 vCPUs (AMD EPYC, Intel Xeon).", "rev-vdW-DF2 single point on a slab in our DFT code, with a search for lower electronic states, 4 runs (90 to 92 atoms): 33 to 310 s each on 16 vCPUs (AMD EPYC, Intel Xeon).", "a search for a fragment's poses with the learned potential PET-MAD (86 atoms): 143 s on 16 vCPUs (AMD EPYC).", "a search for a fragment's poses among spectators with the learned potential PET-MAD (92 atoms): 214 s on 16 vCPUs (AMD EPYC).", "r²SCAN+rVV10 single point on a slab in our DFT code, with a search for lower electronic states, 2 runs (90 to 92 atoms): 112 to 436 s each on 16 vCPUs (AMD EPYC, Intel Xeon).", "optB88-vdW single point on a slab in our DFT code, with a search for lower electronic states, 2 runs (90 to 92 atoms): 55 to 101 s each on 16 vCPUs (AMD EPYC, Intel Xeon).", "RPBE single point on a slab in our DFT code, with a search for lower electronic states, 2 runs (90 to 92 atoms): 71 to 104 s each on 16 vCPUs (Intel Xeon).", "rev-vdW-DF2 force constants of an adsorbate by finite differences in our DFT code (92 atoms): 604 s on 16 vCPUs (Intel Xeon)."]}